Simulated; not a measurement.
{"material": "AlN with compensating vacancies on 2.08% of the cation sites and compensating vacancies on 2.08% of the N sites, stress-free", "series": ["Wurtzites with 1 anion vacancy and 1 cation vacancy, in a cell of 48 formula units, stress-free: the host changes", "AlN with n anion vacancies and n cation vacancies, in a cell of 48 formula units, stress-free: the number n changes"], "method": "Plane-wave PAW DFT in our DFT code, with static nuclei, in a neutral periodic cell of 48 formula units, Al47N47. Structures were searched with the learned potential PET-MAD, which also proposed the steps, and relaxed on r²SCAN+rVV10's forces at the k-point (¼, ¼, ¼). Values in r²SCAN, PBEsol and LDA are each relaxed again in that functional, on its own lattice, and HSE06's are single points on the r²SCAN+rVV10 structures. Energies, gaps and charges are taken on four k-points that include Γ, after a search for lower electronic states, which also tries spin in the main method, and in the others if the gap is narrow. A gap is between the last filled and the first empty level there, a defect's included. The smooth cutoff is centred at 570 eV, or 510 eV in HSE06. The cell's size and c/a are free, and it keeps its hexagonal or cubic shape. Coordinations are Hoppe's effective ones, with their weighted bond lengths. PET-MAD tried each compensating vacancy or guest anion on each site in turn, separately in each stress-free phase. The layered structure is the wurtzite's own cell, relaxed with each column's mean buckling held at zero, so it needn't be a minimum. Two cells' levels are lined up by the mean electrostatic potential at their N atoms. There is no vibrational, surface or interface energy.", "known_errors": ["The checks against measurements give mean differences, for r²SCAN+rVV10 unless another method is named. Our marks were set beforehand. A value's is in brackets, and changes between compositions or stresses have to be within 50% of their size, with 80% going the right way.", "The lattice constant a, against AlScN and GaScN films: 0.8% off on 13 values (mark 1%); the changes are 31% off; 9 of 9 go the right way. This met our marks.", "The ratio c/a, against AlScN, AlBN, GaScN and ZnMgO films: 0.9% off on 20 values (mark 1.5%); the changes are 33% off; 12 of 12 go the right way. This met our marks.", "The HSE06 gap, against AlScN, AlBN, AlYN and ZnMgO films: 12% off on 13 values (mark 10%); the changes are 39% off; 7 of 8 go the right way. This missed our marks.", "The dopant's share past which rock salt is lower than wurtzite, against where it first appears in films: 33% off on 4 values (mark 25%). This missed our marks. It's 49% against 35 to 40% in AlScN, 37% against 58% in ZnMgO, and 19% against 30% in AlCrN.", "Other dopants weren't checked, nor the effects of vacancies or strain.", "VASP's r²SCAN+rVV10 differs by 1% on 7 energies (of 339 meV per formula unit on average).", "In undoped crystals, on 33 energies (of 350 meV per formula unit on average), the differences from the RPA are 3% for r²SCAN+rVV10, 5% for r²SCAN, 9% for PBEsol, 6% for LDA and 4% for HSE06.", "A doped cell's stress-free phases are searched twice, the second time harder. So a lower form may remain.", "Another quasi-random arrangement of the dopants changed 36 energies between phases by 5% on average, and 27 meV per formula unit at most."], "energy_over_the_wurtzite_phase_meV_per_formula_unit": {"layered hexagonal (held flat)": {"r²SCAN+rVV10": 164.8, "r²SCAN": 175.1, "PBEsol": 136.8, "LDA": 132.5, "HSE06": 165.2, "methods_agree_on_the_sign": "yes"}, "rock salt": {"r²SCAN+rVV10": 242.1, "r²SCAN": 282.8, "PBEsol": 156.7, "LDA": 141.3, "HSE06": 235.7, "methods_agree_on_the_sign": "yes"}, "zinc blende": {"r²SCAN+rVV10": 62.7, "r²SCAN": 63.4, "PBEsol": 58.6, "LDA": 59.7, "HSE06": 68.4, "methods_agree_on_the_sign": "yes"}}, "lowest_of_these": {"r²SCAN+rVV10": "wurtzite", "r²SCAN": "wurtzite", "PBEsol": "wurtzite", "LDA": "wurtzite", "HSE06": "wurtzite"}, "changes": {"from": "AlN, stress-free", "the layered hexagonal (held flat) phase's energy over the wurtzite phase's, in meV per formula unit": {"r²SCAN+rVV10": -52.6, "r²SCAN": -52.3, "PBEsol": -47.9, "LDA": -48.7, "HSE06": -50.7, "methods_agree_on_the_sign": "yes"}, "the rock salt phase's energy over the wurtzite phase's, in meV per formula unit": {"r²SCAN+rVV10": -58.8, "r²SCAN": -59.4, "PBEsol": -52.0, "LDA": -52.7, "HSE06": -54.7, "methods_agree_on_the_sign": "yes"}, "the zinc blende phase's energy over the wurtzite phase's, in meV per formula unit": {"r²SCAN+rVV10": 14.8, "r²SCAN": 15.1, "PBEsol": 14.1, "LDA": 14.6, "HSE06": 16.1, "methods_agree_on_the_sign": "yes"}, "the wurtzite phase's gap, in eV": {"r²SCAN+rVV10": -3.42, "r²SCAN": -3.32, "PBEsol": -2.91, "LDA": -3.23, "HSE06": -3.36, "methods_agree_on_the_sign": "yes"}, "the wurtzite phase's last filled and first empty levels, in eV": {"HSE06": [1.23, -2.13]}}, "phases": {"wurtzite": {"search": "PET-MAD relaxed 123 starts, of which 114 kept this phase, and r²SCAN+rVV10 refined 4.", "r²SCAN+rVV10": {"a_A": 3.115, "c_A": 4.978, "c_over_a": 1.598, "mean_u": 0.388, "least_and_most_buckling_of_a_column_A": [0.07, 0.63], "volume_per_cation_site_A3": 20.92, "by_element": {"Al": {"coordination": 3.9, "bond_A": 1.885, "bader_charge_e": 2.5}, "N": {"coordination": 3.9, "bond_A": 1.885, "bader_charge_e": -2.5}}}, "r²SCAN": {"a_A": 3.119, "c_A": 4.985}, "PBEsol": {"a_A": 3.125, "c_A": 4.988}, "LDA": {"a_A": 3.1, "c_A": 4.948}, "gap_eV": {"r²SCAN+rVV10": 1.47, "r²SCAN": 1.58, "PBEsol": 1.2, "LDA": 1.19, "HSE06": 2.27}, "lowest_sites_found": [{"what": "cation vacancy", "bonded_sites": ["N", "N", "N", "vacancy"], "nearest_vacancy_A": 1.9}, {"what": "anion vacancy", "bonded_sites": ["Al", "Al", "Al", "vacancy"], "nearest_vacancy_A": 1.9}]}, "layered hexagonal (held flat)": {"r²SCAN+rVV10": {"a_A": 3.298, "c_A": 4.132, "c_over_a": 1.253, "mean_u": 0.5, "least_and_most_buckling_of_a_column_A": [0.0, 0.0], "volume_per_cation_site_A3": 19.46, "by_element": {"Al": {"coordination": 4.6, "bond_A": 1.937, "bader_charge_e": 2.52}, "N": {"coordination": 4.6, "bond_A": 1.938, "bader_charge_e": -2.52}}}, "r²SCAN": {"a_A": 3.302, "c_A": 4.137}, "PBEsol": {"a_A": 3.31, "c_A": 4.141}, "LDA": {"a_A": 3.285, "c_A": 4.101}, "gap_eV": {"r²SCAN+rVV10": 1.76, "r²SCAN": 1.84, "PBEsol": 1.38, "LDA": 1.42, "HSE06": 2.5}, "last_filled_and_first_empty_levels'_shifts_from_the_wurtzite_phase_eV": {"HSE06": [-0.02, 0.2]}}, "rock salt": {"search": "PET-MAD relaxed 123 starts, of which 123 kept this phase, and r²SCAN+rVV10 refined 6.", "r²SCAN+rVV10": {"a_A": 4.04, "volume_per_cation_site_A3": 16.49, "by_element": {"Al": {"coordination": 5.8, "bond_A": 2.01, "bader_charge_e": 2.54}, "N": {"coordination": 5.8, "bond_A": 2.011, "bader_charge_e": -2.54}}}, "r²SCAN": {"a_A": 4.045}, "PBEsol": {"a_A": 4.051}, "LDA": {"a_A": 4.017}, "gap_eV": {"r²SCAN+rVV10": 1.67, "r²SCAN": 1.74, "PBEsol": 1.22, "LDA": 1.25, "HSE06": 2.32}, "last_filled_and_first_empty_levels'_shifts_from_the_wurtzite_phase_eV": {"HSE06": [-0.39, -0.34]}, "lowest_sites_found": [{"what": "cation vacancy", "bonded_sites": ["N", "N", "N", "N", "N", "vacancy"], "nearest_vacancy_A": 2.0}, {"what": "anion vacancy", "bonded_sites": ["Al", "Al", "Al", "Al", "Al", "vacancy"], "nearest_vacancy_A": 2.0}]}, "zinc blende": {"search": "PET-MAD relaxed 123 starts, of which 123 kept this phase, and r²SCAN+rVV10 refined 2.", "r²SCAN+rVV10": {"a_A": 4.376, "volume_per_cation_site_A3": 20.95, "by_element": {"Al": {"coordination": 3.9, "bond_A": 1.885, "bader_charge_e": 2.49}, "N": {"coordination": 3.9, "bond_A": 1.885, "bader_charge_e": -2.49}}}, "r²SCAN": {"a_A": 4.382}, "PBEsol": {"a_A": 4.388}, "LDA": {"a_A": 4.353}, "gap_eV": {"r²SCAN+rVV10": 0.61, "r²SCAN": 0.69, "PBEsol": 0.32, "LDA": 0.31, "HSE06": 1.29}, "last_filled_and_first_empty_levels'_shifts_from_the_wurtzite_phase_eV": {"HSE06": [0.3, -0.67]}, "lowest_sites_found": [{"what": "cation vacancy", "bonded_sites": ["N", "N", "N", "vacancy"], "nearest_vacancy_A": 1.9}, {"what": "anion vacancy", "bonded_sites": ["Al", "Al", "Al", "vacancy"], "nearest_vacancy_A": 1.9}]}}, "r²SCAN+rVV10_structure_of_the_wurtzite_phase": {"cell_A": [[9.345, 0.0, 0.0], [0.0, 10.791, 0.0], [0.0, 0.0, 9.955]], "fractional_positions": {"Al": "0.9984 0.9975 0.0015; 0.1708 0.2186 0.0147; 0.9963 0.1655 0.2536; 0.1671 0.4171 0.2594; 0.9999 0.9987 0.5027; 0.1668 0.2407 0.4990; 0.0010 0.1679 0.7511; 0.1734 0.4201 0.6775; 0.9712 0.5191 0.0152; 0.1721 0.7500 0.0003; 0.0022 0.6714 0.2531; 0.1676 0.9174 0.2513; 0.9914 0.5048 0.4989; 0.1687 0.7523 0.5023; 0.0020 0.6686 0.7507; 0.1681 0.9162 0.7524; 0.3375 0.9944 0.0004; 0.5034 0.2531 0.0002; 0.3391 0.1657 0.2530; 0.5004 0.4163 0.2489; 0.3354 0.9986 0.5020; 0.5031 0.2501 0.5023; 0.3365 0.1666 0.7507; 0.4993 0.4179 0.7535; 0.4963 0.7466 0.9987; 0.3338 0.6678 0.2485; 0.5014 0.9156 0.2507; 0.3428 0.5051 0.4733; 0.5015 0.7520 0.5020; 0.3348 0.6655 0.7541; 0.5018 0.9157 0.7519; 0.6675 0.0004 0.0019; 0.8325 0.2512 0.0024; 0.6668 0.1660 0.2516; 0.8293 0.4158 0.2528; 0.6676 0.0005 0.5018; 0.8327 0.2504 0.5027; 0.6669 0.1675 0.7527; 0.8342 0.4179 0.7519; 0.6566 0.5002 0.9990; 0.8297 0.7539 0.0009; 0.6658 0.6667 0.2503; 0.8333 0.9166 0.2520; 0.6669 0.5006 0.5030; 0.8324 0.7509 0.5019; 0.6670 0.6671 0.7510; 0.8337 0.9176 0.7505", "N": "0.9999 0.0011 0.1921; 0.1666 0.2506 0.1955; 0.9984 0.1651 0.4426; 0.1610 0.4134 0.4611; 0.0011 0.0015 0.6934; 0.1686 0.2486 0.6917; 0.0012 0.1686 0.9432; 0.0010 0.5001 0.1960; 0.1661 0.7522 0.1917; 0.0003 0.6688 0.4419; 0.1667 0.9190 0.4421; 0.0001 0.5021 0.6913; 0.1659 0.7511 0.6912; 0.9992 0.6704 0.9423; 0.1652 0.9203 0.9432; 0.3341 0.0005 0.1915; 0.5016 0.2486 0.1917; 0.3353 0.1657 0.4418; 0.5098 0.4127 0.4416; 0.3344 0.9999 0.6928; 0.5007 0.2488 0.6911; 0.3362 0.1644 0.9422; 0.5128 0.4078 0.9355; 0.3312 0.4991 0.2395; 0.5014 0.7506 0.1908; 0.3347 0.6765 0.4415; 0.5020 0.9184 0.4415; 0.3410 0.5037 0.6782; 0.5030 0.7511 0.6911; 0.3319 0.6802 0.9363; 0.5044 0.9174 0.9423; 0.6681 0.9999 0.1927; 0.8337 0.2505 0.1927; 0.6689 0.1661 0.4422; 0.8328 0.4164 0.4417; 0.6680 0.0010 0.6921; 0.8350 0.2512 0.6936; 0.6705 0.1648 0.9431; 0.8389 0.4173 0.9429; 0.6680 0.5006 0.1902; 0.8342 0.7502 0.1917; 0.6676 0.6668 0.4414; 0.8340 0.9167 0.4425; 0.6701 0.5012 0.6920; 0.8347 0.7509 0.6924; 0.6684 0.6671 0.9418; 0.8337 0.9179 0.9414"}}, "run_times": ["one phase's search with PET-MAD, and its r²SCAN+rVV10 relaxations in our DFT code, 6 runs (94 atoms): 289 to 836 s each on 8 vCPUs (AMD EPYC, Intel Xeon).", "one route's r²SCAN+rVV10 relaxations and elastic bands in our DFT code, with starts and steps from PET-MAD (94 atoms): 441 s on 8 vCPUs (AMD EPYC).", "r²SCAN+rVV10 single points in our DFT code, with a search for lower electronic states and Bader charges (94 atoms): 265 s on 8 vCPUs (AMD EPYC).", "the phases, bands and saddle relaxed again in r²SCAN, in our DFT code, with steps from PET-MAD (94 atoms): 1,423 s on 8 vCPUs (Intel Xeon).", "r²SCAN single points in our DFT code, with a search for lower electronic states (94 atoms): 199 s on 8 vCPUs (AMD EPYC 9755).", "the phases, bands and saddle relaxed again in PBEsol, in our DFT code, with steps from PET-MAD (94 atoms): 396 s on 8 vCPUs (AMD EPYC).", "PBEsol single points in our DFT code, with a search for lower electronic states (94 atoms): 99 s on 8 vCPUs (AMD EPYC).", "the phases, bands and saddle relaxed again in LDA, in our DFT code, with steps from PET-MAD (94 atoms): 575 s on 8 vCPUs (Intel Xeon).", "LDA single points in our DFT code, with a search for lower electronic states (94 atoms): 136 s on 8 vCPUs (AMD EPYC).", "HSE06 single points in our DFT code, with a search for lower electronic states (94 atoms): 38 s on one H100."]}